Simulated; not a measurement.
{"formula": "Rb8IBr4Cl3", "space_group": "R-3m", "property": "relaxed structure and formation energy", "method": {"name": "r²SCAN+rVV10", "program": "dft"}, "notes": ["A learned potential took the relaxation's first steps, and DFT finished it. No distortion of lower symmetry was looked for, except any that an order of spins or orbitals brings, so the crystal may be unstable against one.", "The values with spin–orbit coupling rest on a further run, with no atom moved. All the others leave it out.", "The hull is built from a list of measured and predicted phases of these elements, in the same method. Most of those were relaxed by a learned potential and then loosely by DFT, which in a few left the potential's cell as it was.", "A label such as Rb1 counts that element's sites, in the structure's order.", "The formation energy is relative to bcc Rb, solid I₂, solid Br₂ and Cl₂ molecules.", "Our list of phases has no other structure of this formula, so none was compared.", "The gap of a halide in r²SCAN+rVV10 is typically 25 to 35% too narrow, by our tests.", "With spin–orbit coupling a gap in r²SCAN+rVV10 is usually too narrow, so it needn't be nearer the real one than the gap without."], "caution": "Some of these results are doubtful; see the notes after them.", "values": {"formation_energy_eV_per_atom": -2.044, "energy_above_hull_meV_per_atom": 18, "cohesive_energy_eV_per_atom": 3.17, "band_gap_eV": 4.7, "density_g_per_cm3": 3.26, "volume_Å3_per_atom": 39.37, "magnetic_order": "none", "formation_energy_with_spin_orbit_eV_per_atom": -2.041, "band_gap_with_spin_orbit_eV": 4.49, "dimensions_of_bonding": 3, "is_polar": false, "nearest_neighbours_Å": {"Rb–Br": 3.32, "Rb–Cl": 3.35, "Rb–I": 3.48}, "neighbours": {"Rb1": "3 Cl at 3.35 Å and 3 Br at 3.45 Å [RbCl₃Br₃ octahedron]", "Rb2": "3 Br (1 at 3.32 and 2 at 3.46 Å), 2 Cl at 3.35 Å and 1 I at 3.48 Å [RbBr₃Cl₂I octahedron]", "I": "6 Rb at 3.48 Å", "Br1": "6 Rb at 3.32 Å", "Br2": "6 Rb (2 at 3.45 and 4 at 3.46 Å)", "Cl": "6 Rb at 3.35 Å"}, "lowest_mixture_of_other_formulas": [{"formula": "RbBr", "space_group": "Pm-3m", "share_of_atoms": 0.5, "formation_energy_eV_per_atom": -1.985, "structure_is_from": "the Materials Project"}, {"formula": "RbCl", "space_group": "Pm-3m", "share_of_atoms": 0.375, "formation_energy_eV_per_atom": -2.282, "structure_is_from": "the Materials Project"}, {"formula": "RbI", "space_group": "Fm-3m", "share_of_atoms": 0.125, "formation_energy_eV_per_atom": -1.71, "structure_is_from": "the Materials Project"}], "energy_above_that_mixture_meV_per_atom": 18}, "structure": {"cell": {"a": 9.623, "c": 23.568}, "sites": [["Rb", "6c", 0, 0, 0.2538], ["Rb", "18h", 0.1599, 0.8401, 0.5842], ["I", "3a", 0, 0, 0], ["Br", "3b", 0, 0, 0.5], ["Br", "9d", 0.5, 0, 0.5], ["Cl", "9e", 0.5, 0, 0]], "relaxed_in": "r²SCAN+rVV10", "before_relaxation": {"source": "a calculated one from the Alexandria database", "space_group": "R-3m", "cell": {"a": 9.88, "c": 23.986}, "sites": [["Rb", "6c", 0, 0, 0.2533], ["Rb", "18h", 0.1595, 0.8405, 0.584], ["I", "3a", 0, 0, 0], ["Br", "3b", 0, 0, 0.5], ["Br", "9d", 0.5, 0, 0.5], ["Cl", "9e", 0.5, 0, 0]]}}, "notes_on_the_results": {"notes": ["The RbBr in the mixture lies 3 meV per atom below its usual form, which is in space group Fm-3m (COD 9009737).", "The RbCl in the mixture lies 5 meV per atom below its usual form, which is in space group Fm-3m (COD 9009736).", "No moments survive from a start with parallel spins.", "Whether the band gap is direct is left open, since the calculated cell is nearly 4 copies of a smaller one, whose bands it folds together."], "on_the_method": {"known_error": "On compounds with a large volume per atom in our tests, it missed measured formation enthalpies by 0.06 eV per atom and volumes by 1.7% on average. Its competing phases and elements may have used any of our builds. Put on one zero, their energies agreed within 0.13 meV per atom in nine of ten, but about one magnetic run in fifty ended in another state."}}, "run_times": {"relaxation_and_ground_state": ["The learned potential PET-MAD, first guess at the structure, which DFT may not use (16 atoms): 13 s on 4 vCPUs (AMD EPYC).", "r²SCAN+rVV10 single point, 2 runs (16 atoms): 10 s (2×2×2 k-mesh) and 15 s (16 k-points, spin-polarised) on 4 vCPUs (Intel Xeon).", "r²SCAN+rVV10 relaxation, 2 runs (16 atoms): 12 s (4×4×4 k-mesh, 2 steps) and 13 s (16 k-points, 5 steps) on 16 vCPUs (Intel Xeon).", "r²SCAN+rVV10 single point with band energies (16 atoms, 16 k-points, bands at 32 k-points): 12 s on 16 vCPUs (Intel Xeon).", "r²SCAN+rVV10 single point with band energies (16 atoms, 16 k-points, bands at 5 k-points): 9 s on 4 vCPUs (Intel Xeon).", "r²SCAN+rVV10+SOC single point with band energies, 2 runs (16 atoms, 2×2×2 k-mesh): 13 s (with a search for the band edges over many further k-points) and 17 s (bands at 7 k-points) on 16 vCPUs (Intel Xeon).", "Together these used 21 vCPU-minutes."]}}